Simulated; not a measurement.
{"formula": "Y2NiAl2", "space_group": "Immm", "property": "plasma frequency and Fermi velocity", "method": {"name": "r²SCAN", "program": "The DFT code and BoltzTraP2 26.3.1", "known_error": "In our tests on 28 metals, its plasma frequencies missed the measured ones by 13% in the median and were mostly too high, most of all in the magnets Fe and FeSn, at 1.7 and 2.6 times the measured."}, "notes": ["BoltzTraP2 interpolated the bands from 903 irreducible k-points. The sums over the Fermi surface are at 300 K, without spin–orbit coupling. The plasma frequency is Drude's, unscreened. All electrons are taken to have one mean free path λ, which isn't calculated. Correlations that make electrons heavier are left out."], "values": {"plasma_frequency_eV": 3.23, "rms_fermi_velocity_1e5_m_per_s": 3.14, "resistivity_times_mean_free_path_1e-16_ohm_m2": 15.8, "lowest_plasma_frequency_eV": 2.3, "highest_plasma_frequency_eV": 4.01, "resistivity_times_mean_free_path_along_best_axis_1e-16_ohm_m2": 10.3, "resistivity_times_mean_free_path_along_worst_axis_1e-16_ohm_m2": 29.2}, "structure": {"cell": {"a": 4.197, "b": 5.325, "c": 9.35}, "sites": [["Y", "4i", 0, 0, 0.3021], ["Ni", "2b", 0, 0.5, 0.5], ["Al", "4g", 0, 0.2445, 0]], "relaxed_in": "r²SCAN", "starting_structure": "a calculated one from the Alexandria database"}, "ground_state": {"method": "r²SCAN", "program": "dft", "energy_above_hull_meV_per_atom": 103, "magnetic_order": "none"}, "notes_on_the_results": {"notes": ["The plasma frequency is 4.01 eV along a, 3.16 along b and 2.30 along c, with a root mean square of 3.23. On their own k-mesh, these sums have 0.85 states per eV and atom at the Fermi level.", "The resistivity times λ is 10.3 × 10⁻¹⁶ Ω m² along a, 17.1 along b and 29.2 along c, with a harmonic mean of 15.8."]}, "run_times": {"this_property": ["r²SCAN single point with band energies, 4 runs (5 atoms, 480 k-points): from 10 s (bands at 132 k-points) to 20 s (bands at 320 k-points) on 4 vCPUs (AMD EPYC), summing to 65 s.", "r²SCAN single point with band energies (5 atoms, 480 k-points, bands at 903 k-points): 13 s on 16 vCPUs (AMD EPYC).", "BoltzTraP2, band interpolation and Boltzmann transport, 3 runs (5 atoms, 4 bands): from 2 s (132 irreducible k-points) to 5 s (903 irreducible k-points) on 4 vCPUs (Intel Xeon), summing to 11 s.", "Together these used 8.5 vCPU-minutes."]}}